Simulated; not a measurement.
{"formula": "CaTe2O5", "space_group": "P2_1/c", "property": "relaxed structure and ground state", "method": {"name": "PBEsol", "program": "dft", "in_general": "The crystal is relaxed with density functional theory in a plane-wave PAW code, using PBEsol, a GGA functional, with spin. DFT starts from a learned potential's guess (PET-MAD or PET-OMat) where that lies near the starting structure, and from the starting structure too where the guess goes far. A few collinear magnetic orders are tried wherever a moment survives, and the relaxation keeps the starting symmetry unless such an order lowers it. All this is at 0 K, for perfectly ordered crystals, without zero-point energy, spin–orbit coupling, a Hubbard U or long-range dispersion forces."}, "values": {"volume_Å3_per_atom": 16.74, "density_g_per_cm3": 4.65, "formation_energy_eV_per_atom": -1.689, "band_gap_eV": 3.21, "least_direct_gap_eV": 3.29, "magnetic_order": "none"}, "structure": {"cell": {"a": 9.403, "b": 5.693, "c": 11.032, "beta": 114.88}, "sites": [["Ca", "4e", 0.0211, 0.1987, 0.1398], ["Te", "4e", 0.2638, 0.679, 0.2239], ["Te", "4e", 0.3483, 0.1456, 0.4888], ["O", "4e", 0.1151, 0.6465, 0.5868], ["O", "4e", 0.1449, 0.5008, 0.2917], ["O", "4e", 0.2014, 0.5288, 0.8446], ["O", "4e", 0.2257, 0.0961, 0.5995], ["O", "4e", 0.4791, 0.6056, 0.0938]], "relaxed_in": "PBEsol", "starting_structure": "a measured one from the Crystallography Open Database", "before_relaxation": {"space_group": "P2_1/c", "cell": {"a": 9.382, "b": 5.709, "c": 11.132, "beta": 115.11}, "sites": [["Ca", "4e", 0.0191, 0.2031, 0.139], ["Te", "4e", 0.264, 0.678, 0.2205], ["Te", "4e", 0.3491, 0.1447, 0.4904], ["O", "4e", 0.1183, 0.6442, 0.5884], ["O", "4e", 0.1455, 0.5105, 0.2882], ["O", "4e", 0.203, 0.5176, 0.8467], ["O", "4e", 0.2264, 0.0903, 0.5982], ["O", "4e", 0.4774, 0.6062, 0.0903]]}}, "measured": ["Measured at an unlisted temperature: a = 9.382 Å, b = 5.709 Å, c = 11.132 Å and β = 115.11° (Weil and Stöger, Acta Crystallographica C, 2008; COD 2016767). The relaxed volume is 0.8% smaller. In the measured cell, the relaxed fractional coordinates put every atom within 0.07 Å of its measured place."], "notes_on_the_results": {"notes": ["Relaxed CaTe₂O₅: space group P2_1/c, 32 atoms in the primitive cell, 16.74 Å³ per atom, 4.65 g/cm³", "Neighbours: Ca has 7 O at 2.30 to 2.67 Å. Te1 has 4 O (3 at 1.86 to 2.01 and 1 at 2.35 Å). Te2 has 4 O at 1.89 to 2.18 Å. O1 and O2 have 1 Te at 1.86 to 1.88 Å and 2 Ca at 2.30 to 2.34 Å. O3 has 2 Te at 1.89 and 2.35 Å and 2 Ca at 2.54 and 2.67 Å. O4 has 2 Te at 2.01 and 2.02 Å (123° apart) and 1 Ca at 2.45 Å. O5 has 2 Te at 1.92 and 2.18 Å (103° apart). The shortest Ca–Ca distance is 3.71 Å.", "Formation energy: −1.689 eV per atom, from fcc Ca (space group Fm-3m), trigonal Te (space group P3_121) and O₂ molecules.", "Magnetism: no moments survive from a start with parallel spins.", "Band gap (PBEsol): 3.21 eV, indirect, from a point near k = (0.5, 0.27, 0) to Γ. The least direct gap is 3.29 eV, at Γ. Here k is in the reciprocal axes of the conventional cell."]}, "run_times": {"this_calculation": ["The learned potential PET-MAD, first guess at the structure, which DFT may not use (32 atoms): 17 s on 4 vCPUs (AMD EPYC).", "PBEsol single point (32 atoms, 16 k-points, spin-polarised): 41 s on 4 vCPUs (Intel Xeon).", "PBEsol single point (32 atoms, 80 k-points): 16 s on 16 vCPUs (AMD EPYC).", "PBEsol relaxation (32 atoms, 16 k-points, 8 steps): 10 s on 16 vCPUs (AMD EPYC).", "PBEsol single point with band energies, 3 runs (32 atoms, 24 k-points): from 13 s (bands at 27 k-points) to 55 s (bands at 56 k-points) on 16 vCPUs (AMD EPYC), summing to 82 s.", "Together these used 33 vCPU-minutes."]}}